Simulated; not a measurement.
{"formula": "Ca2Ir3AgGe4", "space_group": "P-4m2", "property": "optical response and colour of a metal", "method": {"name": "r²SCAN", "program": "dft", "known_error": "In our tests on 21 metals, its reflectance near 633 nm missed the measured one by 4 percentage points in the median, but by 19 to 28 in copper, TiN and AuAl₂, and in an earlier test by 38 in VN."}, "notes": ["The spectrum is that of independent particles, without local fields or spin–orbit coupling. The free electrons' damping isn't calculated, but taken as 0.1 eV. The transitions between bands are smeared by 0.1 eV, and their lifetimes, which would smooth peaks and dips, are left out.", "A reflectance is a flat surface's at normal incidence, and the colour is that of its mirror reflection in daylight. They and ε are means over polarisations. The film is free-standing and has that mean ε, and the sunlight is AM1.5G. The sphere is far smaller than the wavelength, and a value for a range is a mean over photon energy.", "The lowest plasmon is taken as the first energy at which ε₁ rises through zero with an ε₂ under 2, or under 5 if that zero is sharp. The strongest peak of energy loss can lie far higher. Over 8 eV ε₁ often grazes zero, so the plasmon can be many eV wide, and another zero could have counted. Its energy hasn't been tested against measurement."], "structure": {"cell": {"a": 4.269, "c": 10.184}, "sites": [["Ca", "2g", 0, 0.5, 0.2578], ["Ir", "1a", 0, 0, 0], ["Ir", "2g", 0, 0.5, 0.6249], ["Ag", "1b", 0.5, 0.5, 0], ["Ge", "1c", 0.5, 0.5, 0.5], ["Ge", "1d", 0, 0, 0.5], ["Ge", "2g", 0, 0.5, 0.8626]], "relaxed_in": "r²SCAN", "starting_structure": "a calculated one from the Alexandria database"}, "values": {"unscreened_plasma_energy_of_free_electrons_eV": 4.11, "least_unscreened_plasma_energy_over_polarisations_eV": 3.09, "polarisation_of_plasmon_and_onset": "across c", "lowest_plasmon_eV": 16.63, "interband_onset_eV": null, "reflectance_percent": {"450 nm": 48, "550 nm": 56, "633 nm": 68, "650 nm": 70}, "permittivity_at_633_nm": {"ε1": -11, "ε2": 9.9}, "interband_ε2": {"0.5 eV": 79, "0.75 eV": 58, "1 eV": 43, "1.25 eV": 38, "1.5 eV": 25, "2 eV": 9.2, "3 eV": 6.2, "5 eV": 6.0}, "plasmonic_quality_−ε1/ε2_at_633_nm": 1.1, "colour_CIELAB": {"L*": 80, "a*": 5, "b*": 10, "C*": 11}, "sunlight_absorbed_by_an_opaque_piece_percent": 35, "daylight_through_a_10_nm_film_percent": 40, "width_of_hyperbolic_range_eV": 0.0, "absorption_of_a_small_sphere_in_water_um2_per_um3": {"400 to 700 nm": 29, "700 to 1350 nm": 4.0}, "mean_interband_ε2_from_800_to_2500_nm": 45}, "ground_state": {"method": "r²SCAN", "program": "dft", "energy_above_hull_meV_per_atom": 100, "magnetic_order": "none"}, "notes_on_the_results": {"notes": ["The free electrons' plasma energy is 4.11 eV (4.5 across c and 3.1 along c). The plasmon is given for light polarised across c, where the crystal conducts best. That polarisation's ε₁ first rises through zero at 3.09 eV, but with an ε₂ of 5.9 that is too damped to count as a plasmon. The lowest zero that is sharp, or has little loss, is the plasmon at 16.63 eV.", "For light polarised across c, the ε₂ of the transitions between bands is already over 1 at 0.3 eV, the lowest energy that is looked at, so no onset is given. A clear window, in which it stays under 1 just above the plasmon, is looked for only where the plasmon lies under 5 eV.", "At 633 nm, by axis, ε is −8.0 + 9.5i across c and −16 + 11i along c. Depending on the polarisation, it reflects 64% across c and 78% along c, a contrast of 14 points.", "The absorption of a small sphere of it in water has no strong, clear peak between 0.5 and 5 eV. The sphere's plasmon needs ε₁ near −3.5 and a small ε₂.", "From 3.09 eV to 3.86 eV, ε₁ is negative for one polarisation and positive for another, and that is the widest of several such stretches. But to count as hyperbolic it has to be larger in size than ε₂ in both, and no such range is 0.05 eV wide. Within that stretch it comes nearest at 3.41 eV, where ε is 1.1 + 6.3i across c and −1.2 + 7.0i along c."]}, "run_times": {"this_property": ["r²SCAN single point with independent-particle optics (10 atoms, 294 k-points, 147-point k-mesh for the optics, 157 bands, k·p interpolation between the k-points): 2.4 min on 4 vCPUs (Intel Xeon)."]}}